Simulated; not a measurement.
{"formula": "Na4MgF6", "space_group": "R-3c", "property": "band gap", "method": {"name": "HSE06, without phonons or spin–orbit coupling, but for the values that name the coupling", "program": "dft"}, "notes": ["HSE06's band edges were sought on its k-mesh, at points where the ground state's bands lie at or near their edges, and where its own levels pointed to a narrower gap. So a place that symmetry doesn't fix is usually taken from those bands, and is only rough.", "Coordinates of k are in the reciprocal axes of the conventional cell."], "values": {"band_gap_eV": 8.5, "gap_type": "indirect", "valence_top_at": "near k = (0, 0.58, 0.42)", "conduction_bottom_at": "Γ", "least_direct_gap_eV": 8.62, "least_direct_gap_at": "Γ", "band_gap_with_spin_orbit_eV": 8.5}, "structure": {"cell": {"a": 9.135, "c": 11.014}, "sites": [["Na", "6a", 0, 0, 0.25], ["Na", "18e", 0.3545, 0, 0.25], ["Mg", "6b", 0, 0, 0], ["F", "36f", 0.0329, 0.1887, 0.3958]], "relaxed_in": "r²SCAN", "starting_structure": "a calculated one from the Alexandria database"}, "ground_state": {"method": "r²SCAN", "program": "dft", "energy_above_hull_meV_per_atom": 52, "band_gap_eV": 7.16, "magnetic_order": "none"}, "notes_on_the_results": {"notes": ["Spin–orbit coupling doesn't change the gap in r²SCAN on this structure, and so is taken not to change HSE06's."], "on_the_method": {"known_error": "In our tests on 19 halides to which it gave over 6 eV, HSE06 was 2 eV narrower than the measured gap on average."}}, "run_times": {"this_property": ["HSE06 single point with band energies (22 atoms, 3×3×3 k-mesh, bands at 4 k-points): 20 s on 16 vCPUs (Intel Xeon 6975P-C).", "r²SCAN+SOC single point with band energies (22 atoms, 32 k-points, with a search for the band edges over many further k-points): 16 s on 16 vCPUs (Intel Xeon).", "Together these used 9.6 vCPU-minutes.", "Of these, the runs added for a study of the band edges with spin–orbit coupling (methods run: r²SCAN+SOC) used 4.3 vCPU-minutes.", "A calculation may also rest on runs that weren't added for it."]}}